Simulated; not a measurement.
{"formula": "Zr5NiRu4", "space_group": "P4/mmm", "property": "Bader charges", "method": {"name": "r²SCAN, with Bader's analysis of the density", "program": "our DFT code", "known_error": "In our tests on over 100 crystals, our DFT code's and VASP's mean charges of an element differed by 0.01 e in the median, and by about 0.3 e at most, in perchlorates, where our DFT code's match a calculation with all the electrons."}, "notes": ["Sites are numbered by element in the order of the structure's list, and are given only where an element's atoms differ by 0.05 e or more.", "A Bader charge is not an oxidation state: in a salt it's usually smaller, and in an alloy it also counts how the atoms share the space.", "Our own script averages the atoms' charges, and gives any maximum of the density on a bond between two like atoms of a non-metal or metalloid to those atoms.", "Electrons between the atoms, as in an electride, count as an atom's unless the density has a maximum there.", "The remaining notes are on the crystal's structure and ground state.", "r²SCAN can give a metal moments that are too large, or that the real one lacks, and can choose the wrong order."], "values": {"mean_charges_e": {"Zr": 1.51, "Ni": -1.29, "Ru": -1.57}, "charges_of_unlike_sites_e": {"Zr1": 1.55, "Zr2": 1.55, "Zr3": 1.46}, "mean_basin_volumes_Å3": {"Zr": 13.4, "Ni": 18.1, "Ru": 21.6}}, "structure": {"cell": {"a": 3.253, "c": 16.206}, "sites": [["Zr", "1a", 0, 0, 0], ["Zr", "2g", 0, 0, 0.2018], ["Zr", "2g", 0, 0, 0.4029], ["Ni", "1d", 0.5, 0.5, 0.5], ["Ru", "2h", 0.5, 0.5, 0.1009], ["Ru", "2h", 0.5, 0.5, 0.3025]], "relaxed_in": "r²SCAN", "starting_structure": "a calculated one from the Alexandria database"}, "ground_state": {"method": "r²SCAN", "program": "our DFT code", "energy_above_hull_meV_per_atom": 36, "magnetic_order": "antiferromagnetic"}, "run_times": {"this_property": ["Our DFT code, r²SCAN single point with Bader charges (20 atoms, 256 k-points, spin-polarised): 1.9 min on 16 vCPUs (AMD EPYC)."]}}